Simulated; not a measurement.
{"formula": "Sr3AlAs3", "space_group": "Cmce", "property": "Seebeck coefficient against doping and temperature", "of": {"carriers": "holes"}, "method": {"name": "Boltzmann equation at a constant relaxation time, on r²SCAN's bands with spin–orbit coupling and without rVV10", "program": "The DFT code and BoltzTraP2 26.3.1", "known_error": "In our only tests with gaps over 1 eV in r²SCAN, on three oxides and TiCoSb, whose gaps reach 2.2 eV, it fell short of all 14 measured coefficients, typically by a third. Our checks add no k-points between the lines that a note describes, so a value can occasionally be off by several times what they show, above all where many bands cross near an edge, as in a supercell."}, "notes": ["Each mass is that of one parabolic band with as many holes and the same conductivity or Seebeck coefficient.", "The values without an axis are for grains of all orientations side by side.", "While one sign of carrier conducts, the coefficient depends on how the relaxation time changes with energy, and not on its length. The second set of values has scattering in proportion to the density of states, which in doped crystals missed measurements by more, nearly always falling short, and sometimes had the wrong sign.", "The highest power factor is sought among the dopings of 10¹⁷ to 10²¹ per cm³ that give the coefficient the carriers' own sign, and leave the Fermi level within 0.5 eV of the gap.", "Doping only moves the Fermi level in the static crystal's bands, which is crude at 10²¹ per cm³. Phonon drag and polarons are left out, and whether the crystal can be so doped or so heated isn't calculated.", "The remaining notes are on the crystal's structure and ground state.", "The gap in r²SCAN+rVV10 is typically 20 to 30% too narrow, by our tests."], "caution": "Some of these results are doubtful; see the notes after them.", "values": {"net_doping_per_cm3": [1e+18, 1e+19, 1e+20, 1e+21], "seebeck_coefficient_microvolt_per_K": {"300 K": [523, 329, 161, 62], "600 K": [649, 452, 262, 110], "900 K": [704, 521, 326, 150]}, "seebeck_coefficient_with_scattering_by_density_of_states_microvolt_per_K": {"300 K": [438, 245, 87, -9], "600 K": [554, 357, 169, 22], "900 K": [567, 427, 234, 62]}, "seebeck_coefficient_by_axis_microvolt_per_K": {"a": {"300 K": [546, 351, 168, 42], "600 K": [645, 447, 254, 102], "900 K": [701, 522, 328, 162]}, "b": {"300 K": [553, 359, 187, 77], "600 K": [681, 484, 292, 132], "900 K": [730, 547, 351, 169]}, "c": {"300 K": [505, 311, 146, 56], "600 K": [631, 434, 246, 95], "900 K": [684, 500, 305, 128]}}, "conductivity_over_relaxation_time_1e18_per_ohm_m_s": {"300 K": [0.025, 0.25, 2.2, 14], "600 K": [0.017, 0.17, 1.6, 12], "900 K": [0.012, 0.12, 1.2, 9.0]}, "conductivity_over_relaxation_time_by_axis_1e18_per_ohm_m_s": {"a": {"300 K": [0.012, 0.12, 1.2, 6.4], "600 K": [0.0088, 0.088, 0.83, 5.3], "900 K": [0.0061, 0.06, 0.58, 4.4]}, "b": {"300 K": [0.018, 0.18, 1.8, 16], "600 K": [0.016, 0.16, 1.6, 14], "900 K": [0.013, 0.13, 1.3, 11]}, "c": {"300 K": [0.045, 0.44, 3.5, 20], "600 K": [0.027, 0.27, 2.5, 16], "900 K": [0.017, 0.17, 1.6, 12]}}, "undoped_seebeck_coefficient_microvolt_per_K": {"600 K": -461, "900 K": -402}, "undoped_seebeck_coefficient_with_scattering_by_density_of_states_microvolt_per_K": {"600 K": -908, "900 K": -651}, "undoped_seebeck_coefficient_by_axis_microvolt_per_K": {"a": {"600 K": -607, "900 K": -462}, "b": {"600 K": -504, "900 K": -389}, "c": {"600 K": -360, "900 K": -385}}, "undoped_conductivity_over_relaxation_time_1e18_per_ohm_m_s": {"600 K": 2.3e-05, "900 K": 0.0026}, "undoped_conductivity_over_relaxation_time_by_axis_1e18_per_ohm_m_s": {"a": {"600 K": 1.5e-05, "900 K": 0.0016}, "b": {"600 K": 2.4e-05, "900 K": 0.0027}, "c": {"600 K": 3.2e-05, "900 K": 0.0035}}, "undoped_carriers_of_each_sign_per_cm3": {"600 K": 390000000000000.0, "900 K": 5.2e+16}, "fermi_level_below_the_valence_band_top_eV": {"300 K": [-0.09, -0.03, 0.05, 0.18], "600 K": [-0.26, -0.14, -0.01, 0.15], "900 K": [-0.46, -0.28, -0.1, 0.11]}, "conductivity_mass_in_electron_masses": {"300 K": [1.1, 1.1, 1.3, 2.0], "600 K": [1.6, 1.6, 1.7, 2.4], "900 K": [2.3, 2.3, 2.4, 3.1]}, "seebeck_mass_in_electron_masses": {"300 K": [1.3, 1.3, 1.5, 2.1], "600 K": [1.7, 1.7, 1.7, 2.0], "900 K": [1.9, 1.9, 1.9, 2.0]}, "highest_power_factor_over_relaxation_time_1e10_W_per_m_K2_s": {"300 K": 6.1, "600 K": 15, "900 K": 21}, "doping_at_that_power_factor_per_cm3": {"300 K": 2e+20, "600 K": 5e+20, "900 K": 7e+20}, "seebeck_coefficient_at_that_power_factor_microvolt_per_K": {"300 K": 117, "600 K": 150, "900 K": 172}, "gap_of_these_bands_eV": 1.25}, "structure": {"cell": {"a": 19.129, "b": 6.564, "c": 12.688}, "sites": [["Sr", "8f", 0, 0.174, 0.1512], ["Sr", "16g", 0.1769, 0.1877, 0.8687], ["Al", "8d", 0.4153, 0, 0], ["As", "8f", 0, 0.2096, 0.3976], ["As", "16g", 0.1586, 0.2042, 0.6201]], "relaxed_in": "r²SCAN+rVV10", "starting_structure": "a measured one from the Crystallography Open Database"}, "ground_state": {"method": "r²SCAN+rVV10", "program": "dft", "energy_above_hull_meV_per_atom": 0, "magnetic_order": "none"}, "notes_on_the_results": {"notes": ["The undoped crystal's own electrons and holes change the coefficient by 10 μV/K or more up to 10¹⁸ per cm³ at 900 K, and the second set's often at heavier doping and lower temperature too. Those values hang on the gap, and on giving electrons and holes the same relaxation time. r²SCAN usually makes a gap too narrow. HSE06 gives these bands a gap of 1.52 eV.", "The bands have a gap of 1.25 eV, against a gap of 1.30 eV without spin–orbit coupling.", "The sums count the calculated bands' states within 1.2 eV of the band edges, with BoltzTraP2's limit on the Fermi function's argument (fd._FD_XMAX) set to 60. For the second set, our script finds the mean squared velocity at each energy in bins of 0.005 meV, on up to eight randomly shifted k-meshes.", "BoltzTraP2 interpolated the bands from 414 k-points that symmetry leaves distinct, and misses further points near the edges by about 1 meV. The crystal's lattice planes lie up to 12.7 Å apart, so each k-point near a band edge was put on a line of 16 across the zone, at right angles to those planes. As a check, the sums were repeated with lines of half as many, and with a Fourier series that is smoother from one line to the next, each time with other random shifts. That changes the given tables of Seebeck coefficients and conductivities by 2% or less, with a coefficient's size taken as at least 86 μV/K and at most 500.", "The undoped values hang on the gap, and the coefficient above all on the assumption that electrons and holes have the same relaxation time. At 600 and 900 K they hold only for a perfect crystal, since a real one's defects can outnumber so few carriers. At 300 K so few carriers cross the gap that they aren't given.", "The remaining notes are on the crystal's structure and ground state.", "Learned potentials relaxed some other structures of this formula and put them higher, and DFT didn't calculate them, so one may still be lower."]}, "run_times": {"this_property": ["r²SCAN single point (28 atoms, 12 k-points): 18 s on 4 vCPUs (AMD EPYC).", "r²SCAN single point (28 atoms, 48 k-points): 16 s on 16 vCPUs (AMD EPYC).", "r²SCAN single point with band energies (28 atoms, 12 k-points, bands at 31 k-points): 17 s on 16 vCPUs (AMD EPYC).", "r²SCAN single point with band energies (28 atoms, 12 k-points, bands at 4 k-points): 22 s on 4 vCPUs (AMD EPYC).", "r²SCAN+SOC single point with band energies, 3 runs (28 atoms, 12 k-points): from 53 s (bands at 17 k-points) to 93 s (bands at 59 k-points) on 16 vCPUs, summing to 3.6 min.", "r²SCAN+SOC single point with band energies, 3 runs (28 atoms, 12 k-points, bands at 111 k-points): 4.4 to 11 min each on 16 vCPUs (Intel Xeon), summing to 24 min.", "BoltzTraP2, band interpolation and Boltzmann transport, 3 runs (28 atoms, 23 bands): from 9 s (220 irreducible k-points) to 17 s (414 irreducible k-points) on 4 vCPUs (AMD EPYC), summing to 42 s.", "Together these used 7.5 vCPU-hours."]}}